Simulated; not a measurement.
{"formula": "Ag3CrTi3S8", "space_group": "R-3m", "property": "magnetic ground state among collinear orders", "method": {"name": "r²SCAN", "program": "dft", "known_error": "On metals of V to Ni other than oxides and halides in our tests, it told rightly whether a magnet has a net moment or is an antiferromagnet in 82 of 96, made strong magnets' net moments 14% too large on average, and gave moments to 13 of 22 that have no magnetic order. Its competing phases and elements may have used any of our builds. Put on one zero, their energies agreed within 0.13 meV per atom in nine of ten, but about one magnetic run in fifty ended in another state."}, "notes": ["The moments are spins alone, and a site's is that within a sphere whose radius is about 0.4 of its atom's shortest bond.", "Without a U, r²SCAN can turn an insulating sulfide or selenide with moments into a metal, as r²SCAN did GaV₄S₈ in our tests, though most such metals had no gap in HSE06 either.", "r²SCAN can give a metal moments that are too large, or that the real one lacks, and can choose the wrong order."], "caution": "Some of these results are doubtful; see the notes after them.", "values": {"magnetic_order": "ferrimagnetic", "kind_of_order_is_decided_in_this_method": true, "net_moment_μB_per_formula_unit": 1.0, "magnetisation_T": 0.042, "site_moments_μB": {"Cr": 2.67, "Ti": -0.48}, "spin_polarisation_at_fermi_level_percent": -100, "whole_band_gap_of_the_insulating_spin_eV": 0.98, "list_of_orders": [{"order": "parallel spins on Cr with Ti opposed", "energy_meV_per_magnetic_atom": 0}, {"order": "spins opposed in none of the Cr–Cr pairs at 6.94 Å and half at 7.80 Å", "energy_meV_per_magnetic_atom": 7.4}, {"order": "spins opposed in none of the Cr–Cr pairs at 6.94 Å and all at 7.80 Å", "energy_meV_per_magnetic_atom": 16.9}, {"order": "spins opposed in 2/3 of the Cr–Cr pairs at 6.94 Å and 2/3 at 7.80 Å", "energy_meV_per_magnetic_atom": 21}]}, "structure": {"cell": {"a": 6.944, "c": 20.063}, "sites": [["Ag", "9d", 0.5, 0, 0.5], ["Cr", "3a", 0, 0, 0], ["Ti", "9e", 0.5, 0, 0], ["S", "6c", 0, 0, 0.2627], ["S", "18h", 0.1636, 0.8364, 0.0704]], "relaxed_in": "r²SCAN", "starting_structure": "a calculated one from the Alexandria database"}, "ground_state": {"method": "r²SCAN", "program": "dft", "energy_above_hull_meV_per_atom": 78}, "notes_on_the_results": {"notes": ["By their coarse meshes of k-points, the list's energies can be several meV off.", "The polarisation is averaged over about 0.1 eV, and is negative since it favours the minority spin.", "This is the lowest state found from nine collinear starts. The list's distances and energies, per Cr, are from rougher runs with fewer k-points, on the structure relaxed from parallel spins. With the full k-points, and relaxed only where that promised a gain, the best other state of short period whose large spins aren't parallel (spins opposed in none of the pairs at 6.94 Å and all at 7.80 Å) lies 16.8 meV per Cr higher. An order that turns over less often, as with two layers up and two down, or unevenly, as with one spin in four, lies closer to parallel spins, at +8.2 meV per Cr with the full k-points, but isn't counted as the best other state. The list leaves out further states, from +56 up.", "It is a half-metal, with its gap in the majority spin."]}}